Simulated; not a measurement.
{"formula": "ZnSnVF6", "space_group": "P-31c", "property": "electric field gradients and quadrupole couplings", "method": {"name": "r²SCAN+U (U = 1 eV on V)", "program": "dft", "known_error": "In our tests on 74 crystals, none a known magnet or with a U, 83 quadrupole couplings lay typically 10% from the measured ones, but small ones can be far off, and in four salts with nearly degenerate d orbitals Fe's Mössbauer splittings were mostly 1.6 to 3 times too large."}, "notes": ["The gradients are for atoms at rest. Vzz is the tensor's principal value of largest size. A coupling is the size of eQVzz/h, for the isotope's tabulated quadrupole moment Q (Stone, IAEA, INDC(NDS)-0833, 2021).", "Spin–orbit coupling is left out, which can move the gradients at and beside Sn. In our tests it moved some heavy elements' by next to nothing, and Bi's in Bi₂Se₃ by over half.", "The gradients are those of the magnetic state, whose order, uneven filling of the orbitals or slight distortion can give a site a gradient or an asymmetry that the structure's symmetry forbids. Where it makes a site's atoms differ, the largest is given. An NQR line leaves out the hyperfine field of that order, which would split it.", "The remaining notes are on the crystal's structure and ground state.", "In our tests on five chlorides and bromides, the gap in r²SCAN with a U was up to 1.5 eV too narrow. We have tested no fluoride, whose gap may be several eV too narrow.", "r²SCAN+U can choose the wrong magnetic order, or give one to a crystal that really has none."], "caution": "The crystal's structure or ground state is in some doubt; see the notes after the results.", "values": {"sites": {"Zn": {"Vzz_1e21_V_per_m2": 1.1, "asymmetry": 0.0, "isotope": "67Zn", "quadrupole_coupling_size_MHz": 3.23, "highest_NQR_line_MHz": 0.97}, "Sn": {"Vzz_1e21_V_per_m2": -1.52, "asymmetry": 0.0}, "V": {"Vzz_1e21_V_per_m2": 0.68, "asymmetry": 0.0, "Vzz_axis": "along c", "isotope": "51V", "quadrupole_coupling_size_MHz": 0.853, "highest_NQR_line_MHz": 0.183}, "F": {"Vzz_1e21_V_per_m2": -6.2, "asymmetry": 0.36}}}, "structure": {"cell": {"a": 5.416, "c": 10.153}, "sites": [["Zn", "2c", "1/3", "2/3", 0.25], ["Sn", "2b", 0, 0, 0], ["V", "2d", "2/3", "1/3", 0.25], ["F", "12i", 0.0072, 0.362, 0.1414]], "relaxed_in": "r²SCAN+U (U = 1 eV on V)", "starting_structure": "a calculated one from the Alexandria database"}, "ground_state": {"method": "r²SCAN+U", "program": "dft", "energy_above_hull_meV_per_atom": 76, "magnetic_order": "ferromagnetic", "kind_of_order_is_decided_in_this_method": false}, "notes_on_the_results": {"notes": ["By Löwdin's projections, V's d orbitals hold 3.49 electrons, and dxy + dx²−y² − (dxz + dyz)/2 − dz² is −0.06, with z along the axis of Vzz. These counts move charge from anions to cations, so they compare only between sites with like neighbours, and to about 0.03 electron. A positive imbalance makes Vzz more positive, but uneven p orbitals, which aren't counted, often outweigh it.", "The remaining notes are on the crystal's structure and ground state.", "The magnetic order is undecided, since the lowest states are too close to rank with confidence.", "The gap depends on the order: in r²SCAN+U and on the same k-points, another state, with opposed spins and no net moment, has a gap that is 0.11 eV wider."]}, "run_times": {"this_property": ["r²SCAN+U single point with electric field gradients (18 atoms, 196 k-points, spin-polarised): 17 s on 16 vCPUs (AMD EPYC).", "r²SCAN+U single point (18 atoms, 196 k-points, spin-polarised): 22 s on 16 vCPUs (AMD EPYC).", "Together these used 10 vCPU-minutes."]}}